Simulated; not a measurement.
{"case": "In in place of Si at the interface of SiO₂ on Si(001), graded model", "method": "The results below are calculated by density functional theory, and not measured. Each follows the name of its functional. The learned potential PET-MAD relaxed 269 starting structures. From its lowest and displacements of the best, r²SCAN in our DFT code (PAW, 500 eV, Gaussian smearing of 0.1 eV) relaxed 35 to 0.02 eV/Å on a shifted 3×3 k-mesh, and gave the listed sites' values on 6×6. The slab has a dipole correction. Its two ends are held, at the distance that PET-MAD's relaxation or else the clean cell gave, unless r²SCAN's stress across it was over 0.3 GPa and so reset that. HSE06, also in our DFT code, ran on the whole cell at r²SCAN's structures. Its value is its difference from r²SCAN on 3×3, added to r²SCAN's. Taking that on 2×2 instead moves the energies and shifts that are given by up to 0.03 eV. For the lower density, only each region's lowest site, and any undistorted rival of a distorted one, were relaxed again by r²SCAN in a wider cell, with spin where they had it and values on 2×2. The meshes leave a change of under about 0.03 eV between the densities unresolved. A site has spin only where a moment is given. Nothing has spin–orbit coupling.", "check_against_measurements": "This method failed its check against measurements: at Si/SiO₂, r²SCAN missed six segregation energies from silicon's interior by 0.46 eV (root mean square), binding all five donors and acceptors 0.4 to 0.5 eV too weakly, and HSE06 did no better. Four energies that involve the oxide's interior put the dopant 2.5 to 4.6 eV too high there, and five potential steps missed measured changes in the band offset, mostly at unknown densities of dopant, by 1.06 eV, against 0.64 eV for guessing no change. No measurement tested the offsets themselves, which site is lowest, or any interface but SiO₂ on Si and on SiC.", "numerical_checks": "In 13 cases at insulators, r²SCAN single points in VASP came within 0.06 eV of our DFT code's for one segregation energy each and any shift, and a finer k-mesh moved those by up to 0.03 eV. A longer search found one lower site for that energy, of N by 0.18 eV, and a form of Se in Si that only a dense sheet can take.", "limits": "This is one ordered interface at 0 K, with one dopant atom in each cell. It has no steps, dislocations, vacancies, clusters or second phases, which can dominate a real sample, and nothing tests whether so much of the dopant would dissolve.", "interface": "Calculated figures here are r²SCAN's, unless another method is named. The slab has 30 Å of Si(001), at r²SCAN's lattice constant (a = 5.444 Å), under 15 Å of SiO₂. The oxide is one small network of SiO₄ tetrahedra, of about 2.1 g/cm³ on average, which stands in for the glass but repeats with the cell. The middle of its widest cage is about 3.1 Å from the nearest atom. No bond dangles, and hydrogen closes both outer faces. The cell has four Si atoms that bond both to O and to the semiconductor, with which they are counted. They lie over 2.4 Å of height, and of them one has one O neighbour, two have two O neighbours and one has three O neighbours. One O atom bridges two of them. It is from 256 networks that were annealed by switching bonds under a model of springs. Of the denser ones with this bonding, the learned potential PET-MAD picked and annealed four of low energy, and r²SCAN's energies chose among those. A real interface has many local structures, and this is only one. It was relaxed in r²SCAN with its top free, and its outer atoms at both ends are held from then on. Two dozen coolings of 3 ps with PET-MAD, which began at 700 to 1900 K, all returned to it.", "definitions": "The segregation energy is that of the cell with In on the lowest site found at the interface, less that with it on the lowest found in one side's interior, both in place of Si. It is negative where the dopant prefers the interface, which reaches from about 4.2 Å under the boundary to 3.5 Å over it. The boundary is the height at which Si, below, meets SiO₂. The energies in sites count from that lowest site at the interface. Every cell is neutral and has one dopant, so in an interior too the dopants form a sheet. Its carriers can pass to the other side, 1 to 2 nm away, so that reference isn't a bulk crystal's at a set Fermi level. The shift, or potential step, is the rise that the dopant gives to the bands of SiO₂ against those of Si, from the electrostatic potential at each side's deep atoms. In was also tried in place of O or as an interstitial, with DFT only where the potential put that near the lowest. Sites that replace different atoms are compared at the chemical potentials that the crystals Si and SiO₂ set, which is the oxygen-poor limit, with silica or germania in the quartz form.", "warnings": ["Some of these results are doubtful; see the notes after them."], "dopant_density_in_1e14_per_cm2": 1.69, "segregation_energy_eV": {"from the interior of Si": {"r2SCAN": -0.32, "HSE06": -0.42}, "from the interior of SiO₂": {"r2SCAN": null, "HSE06": null}}, "potential_step_eV": {"r2SCAN": 0.46, "HSE06": 0.42}, "lowest_site_at_the_interface": {"relaxed_in": "r2SCAN", "place": "the second atomic layer of Si", "sort": "in place of Si", "height_over_the_boundary_A": -0.9, "neighbours": "4 Si at 2.55 to 2.68 Å", "replaces_atom": 108}, "partition_energy_eV": {"inside SiO₂ less inside Si": {"r2SCAN": null, "HSE06": null}}, "at_a_lower_density_in_r2SCAN": {"dopant_density_in_1e14_per_cm2": 0.42, "segregation_energy_eV": {"from the interior of Si": -0.15, "from the interior of SiO₂": null}, "potential_step_eV": 0.24, "neighbours_at_the_interface": "4 Si at 2.50 to 2.60 Å"}, "sites": [{"relaxed_in": "r2SCAN", "place": "the interior of Si", "sort": "in place of Si", "height_over_the_boundary_A": -14.7, "neighbours": "4 Si at 2.53 to 2.54 Å", "replaces_atom": 42, "counts_as_the_interface": false, "energy_eV": {"r2SCAN": 0.32, "HSE06": 0.42}}, {"relaxed_in": "r2SCAN", "place": "the sixth atomic layer of Si", "sort": "in place of Si", "height_over_the_boundary_A": -7.9, "neighbours": "4 Si at 2.54 to 2.55 Å", "replaces_atom": 21, "counts_as_the_interface": false, "energy_eV": {"r2SCAN": 0.31}}, {"relaxed_in": "r2SCAN", "place": "the third atomic layer of Si", "sort": "in place of Si", "height_over_the_boundary_A": -3.7, "neighbours": "4 Si at 2.50 to 2.63 Å", "replaces_atom": 10, "counts_as_the_interface": true, "energy_eV": {"r2SCAN": 0.15}, "potential_step_eV": {"r2SCAN": 0.24}}, {"relaxed_in": "r2SCAN", "place": "the third atomic layer of Si", "sort": "in place of Si", "height_over_the_boundary_A": -3.7, "neighbours": "4 Si at 2.51 to 2.63 Å", "replaces_atom": 11, "counts_as_the_interface": true, "energy_eV": {"r2SCAN": 0.11, "HSE06": 0.16}, "potential_step_eV": {"r2SCAN": 0.24, "HSE06": 0.22}}, {"relaxed_in": "r2SCAN", "place": "the second atomic layer of Si", "sort": "in place of Si", "height_over_the_boundary_A": -2.3, "neighbours": "4 Si at 2.52 to 2.60 Å", "replaces_atom": 5, "counts_as_the_interface": true, "energy_eV": {"r2SCAN": 0.29}, "potential_step_eV": {"r2SCAN": 0.03}}, {"relaxed_in": "r2SCAN", "place": "the first atomic layer of Si", "sort": "in place of Si", "height_over_the_boundary_A": -1.2, "neighbours": "1 O at 2.00 Å and 3 Si at 2.59 to 2.64 Å", "replaces_atom": 100, "counts_as_the_interface": true, "energy_eV": {"r2SCAN": 0.68}, "potential_step_eV": {"r2SCAN": 0.81}}, {"relaxed_in": "r2SCAN", "place": "the second atomic layer of Si", "sort": "in place of Si", "height_over_the_boundary_A": -0.9, "neighbours": "4 Si at 2.55 to 2.68 Å", "replaces_atom": 108, "counts_as_the_interface": true, "energy_eV": {"r2SCAN": 0.0, "HSE06": 0.0}, "potential_step_eV": {"r2SCAN": 0.46, "HSE06": 0.42}}, {"relaxed_in": "r2SCAN", "place": "the interior of SiO₂", "sort": "in place of Si", "height_over_the_boundary_A": 6.3, "neighbours": "4 O at 1.98 to 2.04 Å", "replaces_atom": 3, "largest_move_of_another_atom_A": 0.7, "moment_muB": {"r2SCAN": 0.5}, "counts_as_the_interface": false, "energy_eV": {"r2SCAN": 5.92}, "raises_the_upper_ends_levels_against_the_lowers_by_eV": {"r2SCAN": 2.73}}, {"relaxed_in": "r2SCAN", "place": "the interior of SiO₂", "sort": "in place of Si", "height_over_the_boundary_A": 7.5, "neighbours": "4 O at 2.00 to 2.02 Å", "replaces_atom": 111, "moment_muB": {"r2SCAN": 0.6}, "counts_as_the_interface": false, "energy_eV": {"r2SCAN": 5.92}, "raises_the_upper_ends_levels_against_the_lowers_by_eV": {"r2SCAN": 2.83}}], "change_in_an_electrons_potential_energy": {"about": "In r²SCAN, with the dopant on that lowest site: the median over the other atoms in slices of 4 Å, against the deep atoms of Si.", "height_over_the_boundary_A": [-29, -26, -22, -17, -13, -10, -7, -2, 2, 6, 10, 14], "eV": [-0.01, 0.0, 0.0, 0.01, 0.03, 0.07, 0.12, 0.25, 0.48, 0.48, 0.46, 0.46]}, "why_null": ["For r²SCAN's segregation energy from SiO₂, HSE06's segregation energy from SiO₂, r²SCAN's partition energy, HSE06's partition energy and the lower density's energy from SiO₂: inside SiO₂ the dopant trades charge with Si, so that its energy there is largely that of charging the slab, and depends on its depth."], "structures": {"about": "Cartesian positions in Å, both relaxed in r²SCAN. The doped one has the lowest site at the interface, and began from PET-MAD's relaxed structure. Atoms count from 1.", "cell": [[7.6995, 0.0, 0.0], [0.0, 7.6995, 0.0], [0.0, 0.0, 59.8779]], "boundary_z": 37.13, "held_atoms": [81, 82, 83, 84, 85, 86, 87, 88, 89, 90, 91, 92, 93, 94, 95, 96, 101, 103, 118, 119, 120, 121, 125, 127, 134, 141, 150, 156, 159], "clean": ["Si 2.568 6.388 47.371", "Si 4.030 1.431 51.737", "Si 6.597 5.967 43.542", "Si 6.561 5.600 51.780", "Si 5.787 2.005 34.659", "Si 5.857 5.680 34.618", "Si 1.823 2.038 34.635", "Si 1.973 5.717 34.680", "Si 5.777 3.834 33.173", "Si 5.808 0.004 33.382", "Si 1.896 0.014 33.392", "Si 1.933 3.883 33.189", "Si 3.851 3.862 31.847", "Si 3.850 0.024 32.026", "Si 0.005 7.698 31.972", "Si 0.009 3.863 31.849", "Si 3.856 1.898 30.569", "Si 3.845 5.834 30.579", "Si 0.018 1.902 30.561", "Si 7.693 5.812 30.549", "Si 5.783 1.913 29.209", "Si 5.764 5.813 29.202", "Si 1.937 1.907 29.198", "Si 1.928 5.809 29.204", "Si 5.772 3.861 27.868", "Si 5.777 0.014 27.820", "Si 1.929 0.007 27.816", "Si 1.933 3.859 27.865", "Si 3.853 3.858 26.494", "Si 3.854 0.010 26.463", "Si 0.002 0.010 26.465", "Si 0.002 3.861 26.503", "Si 3.851 1.941 25.117", "Si 3.854 5.776 25.119", "Si 0.001 1.944 25.123", "Si 0.002 5.775 25.122", "Si 5.777 1.939 23.759", "Si 5.778 5.777 23.758", "Si 1.925 1.939 23.759", "Si 1.927 5.778 23.760", "Si 5.777 3.857 22.392", "Si 5.778 0.008 22.403", "Si 1.926 0.008 22.404", "Si 1.927 3.858 22.393", "Si 3.852 3.857 21.034", "Si 3.852 0.007 21.042", "Si 0.002 0.007 21.040", "Si 0.002 3.857 21.033", "Si 3.852 1.929 19.677", "Si 3.851 5.783 19.677", "Si 0.002 1.930 19.676", "Si 0.002 5.783 19.676", "Si 5.776 1.929 18.315", "Si 5.776 5.781 18.315", "Si 1.927 1.929 18.315", "Si 1.927 5.781 18.315", "Si 5.776 3.855 16.956", "Si 5.776 0.005 16.953", "Si 1.927 0.005 16.953", "Si 1.927 3.855 16.956", "Si 3.851 3.854 15.594", "Si 3.851 0.004 15.593", "Si 0.001 0.004 15.593", "Si 0.001 3.854 15.595", "Si 3.851 1.929 14.233", "Si 3.851 5.778 14.233", "Si 0.001 1.929 14.233", "Si 0.001 5.778 14.233", "Si 5.776 1.928 12.872", "Si 5.776 5.777 12.872", "Si 1.926 1.928 12.872", "Si 1.926 5.777 12.872", "Si 5.775 3.852 11.512", "Si 5.775 0.002 11.512", "Si 1.926 0.002 11.512", "Si 1.926 3.852 11.512", "Si 3.850 3.850 10.153", "Si 3.850 0.000 10.153", "Si 0.001 0.000 10.153", "Si 0.001 3.850 10.153", "Si 3.850 1.925 8.796", "Si 3.850 5.775 8.796", "Si 0.000 1.925 8.796", "Si 0.000 5.775 8.796", "Si 5.775 1.925 7.435", "Si 5.775 5.775 7.435", "Si 1.925 1.925 7.435", "Si 1.925 5.775 7.435", "H 5.775 0.771 6.500", "H 5.775 3.079 6.500", "H 5.775 6.929 6.500", "H 5.775 4.621 6.500", "H 1.925 3.079 6.500", "H 1.925 0.771 6.500", "H 1.925 4.621 6.500", "H 1.925 6.929 6.500", "Si 0.177 2.586 46.601", "Si 3.782 2.265 35.870", "Si 1.968 2.787 40.351", "Si 0.054 5.089 35.896", "Si 3.562 6.149 51.914", "Si 5.222 1.011 42.719", "Si 6.892 2.528 52.227", "Si 1.234 5.495 49.870", "Si 0.532 6.769 38.531", "Si 7.414 2.028 38.225", "Si 2.135 0.528 42.471", "Si 7.648 2.681 35.967", "Si 1.035 5.633 41.309", "Si 4.875 1.760 39.806", "Si 5.565 3.366 44.715", "Si 3.322 1.233 48.821", "Si 3.211 3.492 46.707", "Si 3.588 7.570 38.010", "Si 0.654 2.492 49.526", "Si 0.760 7.583 45.197", "Si 3.961 5.340 35.943", "H 6.819 6.610 52.815", "H 3.142 5.327 53.054", "H 0.042 1.942 53.266", "H 2.922 2.355 52.011", "O 1.807 4.256 40.994", "O 3.630 0.902 42.907", "O 3.693 2.490 47.881", "O 3.697 7.689 52.402", "O 5.963 2.483 38.836", "O 7.405 2.079 50.753", "O 7.341 6.458 44.896", "O 5.580 4.763 43.894", "O 7.361 0.404 38.304", "O 3.516 2.643 39.888", "O 1.212 0.543 43.791", "O 2.082 7.198 38.421", "O 7.496 5.895 50.487", "O 1.323 6.080 48.367", "O 2.015 6.887 45.939", "O 6.767 3.418 45.792", "O 3.627 1.186 37.077", "O 0.258 6.149 39.990", "O 1.409 3.886 49.855", "O 2.456 6.091 50.737", "O 4.260 1.256 50.134", "O 0.161 1.038 46.144", "O 1.773 1.347 49.299", "O 3.419 5.029 47.173", "O 0.106 5.670 37.434", "O 1.650 3.222 46.357", "O 7.663 5.383 42.481", "O 4.461 0.262 39.309", "O 5.377 2.005 52.412", "O 2.099 6.760 41.785", "O 1.592 1.641 41.432", "O 5.844 7.239 42.902", "O 5.568 1.587 41.251", "O 5.809 2.067 43.785", "O 6.939 4.140 52.375", "O 3.506 7.542 48.014", "O 4.115 3.218 45.406", "O 4.997 5.633 51.344", "O 0.955 2.624 39.094", "O 4.197 6.286 37.255", "O 3.854 3.791 36.489", "O 7.491 2.657 48.172"], "doped": ["Si 2.548 6.356 47.363", "Si 4.030 1.429 51.733", "Si 6.560 5.943 43.476", "Si 6.561 5.600 51.780", "Si 5.768 2.061 34.249", "Si 5.881 5.825 34.324", "Si 1.888 2.114 34.244", "Si 1.964 5.878 34.387", "Si 5.804 3.960 32.878", "Si 5.788 0.083 32.998", "Si 1.956 0.112 33.017", "Si 1.957 4.019 32.899", "Si 3.872 3.987 31.526", "Si 3.866 0.107 31.608", "Si 0.026 7.802 31.625", "Si 0.033 3.970 31.531", "Si 3.874 2.024 30.226", "Si 3.867 5.913 30.193", "Si 0.036 2.012 30.228", "Si 7.717 5.906 30.208", "Si 5.804 2.017 28.863", "Si 5.796 5.894 28.841", "Si 1.952 2.010 28.852", "Si 1.939 5.888 28.840", "Si 5.798 3.947 27.502", "Si 5.798 0.107 27.476", "Si 1.945 0.100 27.472", "Si 1.943 3.944 27.499", "Si 3.871 3.936 26.136", "Si 3.872 0.090 26.117", "Si 0.020 0.093 26.114", "Si 0.019 3.936 26.132", "Si 3.867 2.015 24.761", "Si 3.870 5.855 24.765", "Si 0.017 2.016 24.758", "Si 0.018 5.857 24.763", "Si 5.791 2.003 23.398", "Si 5.792 5.846 23.400", "Si 1.943 2.003 23.398", "Si 1.944 5.847 23.402", "Si 5.790 3.922 22.033", "Si 5.789 0.071 22.039", "Si 1.941 0.071 22.040", "Si 1.941 3.923 22.034", "Si 3.864 3.912 20.671", "Si 3.864 0.061 20.675", "Si 0.015 0.061 20.676", "Si 0.015 3.911 20.672", "Si 3.862 1.982 19.310", "Si 3.862 5.834 19.309", "Si 0.013 1.982 19.311", "Si 0.012 5.833 19.310", "Si 5.787 1.972 17.948", "Si 5.786 5.823 17.947", "Si 1.937 1.972 17.947", "Si 1.936 5.823 17.947", "Si 5.784 3.894 16.585", "Si 5.784 0.044 16.583", "Si 1.934 0.044 16.583", "Si 1.934 3.894 16.585", "Si 3.859 3.883 15.222", "Si 3.859 0.034 15.221", "Si 0.009 0.034 15.221", "Si 0.009 3.883 15.221", "Si 3.856 1.955 13.858", "Si 3.856 5.805 13.858", "Si 0.007 1.955 13.858", "Si 0.007 5.805 13.858", "Si 5.780 1.945 12.495", "Si 5.781 5.795 12.495", "Si 1.931 1.945 12.495", "Si 1.931 5.795 12.495", "Si 5.778 3.867 11.133", "Si 5.778 0.017 11.133", "Si 1.929 0.017 11.133", "Si 1.929 3.867 11.133", "Si 3.853 3.853 9.772", "Si 3.853 0.004 9.772", "Si 0.003 0.004 9.772", "Si 0.003 3.853 9.772", "Si 3.850 1.925 8.412", "Si 3.850 5.775 8.412", "Si 0.000 1.925 8.412", "Si 0.000 5.775 8.412", "Si 5.775 1.925 7.050", "Si 5.775 5.775 7.050", "Si 1.925 1.925 7.050", "Si 1.925 5.775 7.050", "H 5.775 0.771 6.116", "H 5.775 3.079 6.116", "H 5.775 6.929 6.116", "H 5.775 4.621 6.116", "H 1.925 3.079 6.116", "H 1.925 0.771 6.116", "H 1.925 4.621 6.116", "H 1.925 6.929 6.116", "Si 0.175 2.519 46.599", "Si 3.824 2.390 35.573", "Si 1.930 2.888 40.477", "Si 0.059 5.399 35.694", "Si 3.562 6.149 51.914", "Si 5.120 0.963 42.753", "Si 6.892 2.528 52.227", "Si 1.233 5.487 49.875", "Si 0.567 6.960 38.437", "Si 7.361 2.155 38.432", "Si 2.055 0.613 42.521", "In 7.676 2.789 35.982", "Si 1.087 5.711 41.233", "Si 4.797 1.759 39.808", "Si 5.590 3.308 44.689", "Si 3.324 1.205 48.812", "Si 3.214 3.443 46.684", "Si 3.593 7.737 37.744", "Si 0.660 2.485 49.527", "Si 0.708 7.531 45.208", "Si 3.960 5.503 35.632", "H 6.819 6.610 52.815", "H 3.142 5.327 53.054", "H 0.042 1.942 53.266", "H 2.922 2.355 52.011", "O 1.925 4.337 41.184", "O 3.534 0.994 43.000", "O 3.712 2.453 47.863", "O 3.697 7.689 52.402", "O 5.887 2.625 38.976", "O 7.405 2.079 50.753", "O 7.338 6.380 44.833", "O 5.646 4.658 43.805", "O 7.365 0.554 38.747", "O 3.429 2.610 39.942", "O 1.123 0.549 43.825", "O 2.054 7.500 38.117", "O 7.496 5.895 50.487", "O 1.309 6.061 48.368", "O 1.981 6.850 45.932", "O 6.786 3.361 45.771", "O 3.739 1.352 36.808", "O 0.546 6.015 39.739", "O 1.413 3.878 49.866", "O 2.456 6.091 50.737", "O 4.259 1.236 50.129", "O 0.096 0.955 46.190", "O 1.777 1.340 49.296", "O 3.379 4.985 47.157", "O -0.004 6.185 37.145", "O 1.665 3.111 46.326", "O 7.573 5.557 42.280", "O 4.442 0.346 39.075", "O 5.377 2.005 52.412", "O 2.066 6.898 41.735", "O 1.484 1.756 41.540", "O 5.644 7.168 42.990", "O 5.440 1.422 41.244", "O 5.814 1.999 43.772", "O 6.939 4.140 52.375", "O 3.492 7.510 48.005", "O 4.139 3.209 45.389", "O 4.997 5.633 51.344", "O 0.862 2.877 39.265", "O 4.128 6.423 36.974", "O 3.883 3.929 36.136", "O 7.503 2.651 48.169"]}, "notes_on_the_results": {"warnings": ["The doped cell has a partly filled band. So its step includes the band bending in Si by any carriers that balance the dopant's charge, and isn't a change in the band offset.", "In r²SCAN the segregation energy from Si changes by +0.17 eV at the lower density, so the main value isn't a lone dopant's."]}, "run_times": ["r²SCAN relaxation in our DFT code, 52 runs (163 to 164 atoms): 84 to 1,406 s each on 16 vCPUs (AMD EPYC, Intel Xeon).", "search of the dopant's sites with the learned potential PET-MAD (163 atoms): 609 s on 16 vCPUs (AMD EPYC).", "r²SCAN single point in our DFT code, 23 runs (2 to 163 atoms): 4 to 339 s each on 16 vCPUs (AMD EPYC).", "r²SCAN single point in our DFT code, 10 runs (163 to 652 atoms): 261 to 666 s each on 32 vCPUs (AMD EPYC).", "r²SCAN single point in our DFT code (163 atoms): 1,349 s on 16 vCPUs (AMD EPYC).", "HSE06 single point in our DFT code, 4 runs (163 atoms): 118 to 168 s each on 32 vCPUs (AMD EPYC).", "HSE06 single point in our DFT code, 4 runs (163 atoms): 104 to 132 s each on 16 vCPUs (AMD EPYC).", "r²SCAN relaxation in our DFT code, 3 runs (652 atoms): 544 to 1,712 s each on 60 vCPUs (Intel Xeon).", "r²SCAN band edges of a bulk crystal in our DFT code, 2 runs (2 atoms): 4 to 5 s each on 16 vCPUs (AMD EPYC).", "HSE06 band edges of a bulk crystal in our DFT code (2 atoms): 6 s on 16 vCPUs (AMD EPYC)."]}